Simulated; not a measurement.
{"formula": "RbAuUTeSe2", "space_group": "Cmcm", "property": "effective masses", "method": {"name": "r²SCAN+rVV10 without spin–orbit coupling or phonons, as the bare bands' conductivity masses, averaged over each edge's carriers at 300 K", "program": "The DFT code and BoltzTraP2 26.3.1"}, "notes": ["A carrier's mass is the harmonic mean over directions.", "The distance to the next band is the least at one k-point, among the states within 0.1 eV of the edge.", "The moments are held in their order, which a real crystal may have lost at 300 K. Another order, even of nearly the same energy, can halve or double a heavy mass.", "Values are capped at 50 mₑ. A heavier mass is only rough, and the interpolation's noise can make it far too light.", "In reality an actinide's 5f bands are much changed by spin–orbit coupling and by correlation, which are left out, so the figures for any edge that is made of them are only a rough guide.", "The remaining notes are on the crystal's structure and ground state.", "A partly filled 5f shell has several states in r²SCAN, and a calculation can end in one that is up to 0.1 eV per atom above the lowest, with another gap and another ranking of the magnetic orders.", "The ground state's moments on uranium are the spins alone, without the orbital moments that spin–orbit coupling brings. The real moments on uranium, and their order, may be quite different, or they may vanish.", "r²SCAN puts the filled 5f levels of uranium too high and the empty ones too low, so the real gap may be much wider than r²SCAN's.", "r²SCAN+rVV10 can choose the wrong magnetic order, or give one to a crystal that really has none."], "caution": "Some of these results are doubtful; see the notes after them.", "values": {"electron_mass_mₑ": 4.2, "electron_masses_by_direction_mₑ": {"along c": 2.2, "along a": 3.7, "along b": "over 50"}, "electron_density_of_states_mass_mₑ": 5.9, "effective_density_of_conduction_states_at_300_K_per_cm3": 3.6e+20, "distance_to_the_next_conduction_band_of_its_spin_eV": 0.01, "hole_mass_mₑ": 1.6, "hole_masses_by_direction_mₑ": {"along a": 0.72, "along c": 2.3, "along b": 40}, "hole_density_of_states_mass_mₑ": 2.5, "effective_density_of_valence_states_at_300_K_per_cm3": 9.8e+19, "distance_to_the_next_valence_band_of_its_spin_eV": 0.09}, "structure": {"cell": {"a": 4.216, "b": 15.724, "c": 11.117}, "sites": [["Rb", "4c", 0, 0.2296, 0.25], ["Au", "4c", 0, 0.5283, 0.25], ["U", "4a", 0, 0, 0], ["Te", "4c", 0, 0.9148, 0.25], ["Se", "8f", 0, 0.3813, 0.5546]], "relaxed_in": "r²SCAN+rVV10", "starting_structure": "a calculated one from the Open Quantum Materials Database"}, "ground_state": {"method": "r²SCAN+rVV10", "program": "dft", "energy_above_hull_meV_per_atom": 15, "magnetic_order": "antiferromagnetic"}, "notes_on_the_results": {"notes": ["Electrons: 2.23 mₑ along c, 3.71 along a and 270 along b, with a harmonic mean of 4.16. Their density-of-states mass, with all bands and valleys, is 5.90 mₑ. At the edge's own wavevector, the next band of its spin lies 0.13 eV higher. Among the states within 0.1 eV of the edge, that vertical distance falls to about 0.01 eV.", "The gap of these bands, 0.55 eV, is well under HSE06's, 1.35, so their edges may be other states than the real ones, or have other shapes.", "The magnetic cell is twice as large as the crystal's primitive cell. That folds the bands, so the next band can be the same one, brought from another wavevector.", "The remaining notes are on the crystal's structure and ground state.", "The ground state's band edges weren't searched for again with spin–orbit coupling, so its gap with that may be too wide."], "on_the_method": {"known_error": "We have no test on magnets or on bands as narrow as its electrons', whose masses depend strongly on the functional, and whose real carriers often hop as small polarons."}}, "run_times": {"this_property": ["r²SCAN+rVV10 single point with band energies, 7 runs (24 atoms, 72 k-points, spin-polarised): from 2.2 min (bands at 2 k-points) to 11 min (bands at 320 k-points) on 16 vCPUs (Intel Xeon), summing to 42 min.", "BoltzTraP2, band interpolation and Boltzmann transport (24 atoms, 20 bands, 488 irreducible k-points): 16 s on 4 vCPUs (AMD EPYC).", "Together these used 11 vCPU-hours."]}}